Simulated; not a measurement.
{"conductor": "RuAl (CsCl type)", "fault": "a fault with a vector of about [0.59 -0.59 0.59], which began as the antiphase boundary on (1 2 1), with the vector 1/2[1 -1 1]", "series": ["Planar faults in RuAl (CsCl type)", "The antiphase boundary on (1 2 1), with the vector 1/2[1 -1 1], in CsCl type conductors"], "method_of_the_energies": "Plane-wave PAW DFT in our DFT code, at 0 K, without vibrations or spin–orbit coupling. The periodic cell has 60 atoms, and two faults about 18 Å apart, which an inversion makes alike. r²SCAN relaxed its atoms (to 0.015 eV/Å, on a coarser mesh, and without the program's test for saddles) and its third vector. The energies are single points on a mesh of 536 k-points in the whole zone, in 2 layers along the normal, with a Gaussian smearing of 0.15 eV extrapolated to none, and with the search for lower electronic states on. Those in PBEsol and RPBE are on r²SCAN's structures, scaled evenly to each method's own bulk volume. The plane waves fade out smoothly around 450 eV in r²SCAN, 450 eV in PBEsol and 450 eV in RPBE. The fault's energy is the excess over the perfect crystal, on the same k-points in the plane, so that much of their error cancels.", "method_of_the_resistance": "Landauer transmission at zero bias between two semi-infinite perfect crystals, from plane-wave PAW DFT in our DFT code, in r²SCAN, PBEsol and LAK (the meta-GGA of Lebeda, Aschebrock and Kümmel), all on one structure. The junction's potential comes from a slab of 80 atoms, with about 15 Å or more of each crystal, k-points that span 38 Å or more, a Gaussian smearing of 0.1 eV and no search for lower electronic states. The program then solved that slab again with Fermi–Dirac occupations at 300 K, on k-points that it chose for an error of 2% in the resistance (288 inequivalent ones in r²SCAN, where the table of runs counts the first run's). Each crystal's potential comes from a bulk run of its own. The plane waves fade out smoothly around 450 eV in r²SCAN, 360 eV in PBEsol and 570 eV in LAK. The conductance per area, G, is averaged over the electrons' energies at 300 K, with the atoms at rest, and is summed over 366 inequivalent k-points in r²SCAN, which the program refined. With G₁ and G₂ the perfect crystals' ballistic conductances, the specific resistance is 1/G − (1/G₁ + 1/G₂)/2, a formula that takes the arriving electrons' directions to be randomised. 1 fΩ m² is 10⁻¹⁵ Ω m². The junction is one fault of the periodic cell, cut midway to the next on each side, and not relaxed again.", "structure_found_by": "The crystal above a plane was moved by the vector. r²SCAN relaxed that from a shaken start, in its smallest repeat. So it's the sharp fault, with no search for a wider or rebuilt one.", "tests": "For four faults in Cu, Ru and NiAl, a cell about 1.5 times as long, on finer meshes, changed the energy by under 1% and the resistance by under 3%. On 15 ordered grain boundaries in 11 conductors, 25 Å of each crystal in the slab changed the resistance by at most 0.5%. As a second code, SIESTA with TBtrans repeated 21 of our smaller general boundaries and faults in PBEsol, on the same structures and by the same formula. Of those, 9 had guests, and all were drawn at random. Our DFT code's whole resistance differed from SIESTA's by a median 0.9%, and by at most 19%.", "lab_check": "We found no usable measurement of the resistance of a boundary or fault in such a compound. On elemental metals' clean boundaries this method missed its lab check, as in earlier studies, since real polycrystals resisted up to several times as much. These energies haven't been compared with measurements.", "geometry": {"r²SCAN_lattice_constants_A": [2.983, 2.983, 2.983], "further_slide_as_it_relaxed_A": 0.5}, "doubts": ["Some of these results are doubtful; see the notes after them."], "energy_J_m2": {"r²SCAN": 0.943, "PBEsol": 0.927, "RPBE": 0.865}, "resistance": {"r²SCAN": {"specific_resistance_fOhm_m2": 1.19, "conductance_per_fOhm_m2": 0.5205, "perfect_crystal's_ballistic_conductance_per_fOhm_m2": 1.37, "percent_of_channels_reflected": 61.9, "program's_estimate_of_the_k_sum's_error_in_the_conductance_percent": 1.4}, "PBEsol": {"specific_resistance_fOhm_m2": 1.11, "conductance_per_fOhm_m2": 0.5432, "perfect_crystal's_ballistic_conductance_per_fOhm_m2": 1.36, "percent_of_channels_reflected": 60.2, "program's_estimate_of_the_k_sum's_error_in_the_conductance_percent": 1.4}, "LAK": {"specific_resistance_fOhm_m2": 1.27, "conductance_per_fOhm_m2": 0.4979, "perfect_crystal's_ballistic_conductance_per_fOhm_m2": 1.36, "percent_of_channels_reflected": 63.4, "program's_estimate_of_the_k_sum's_error_in_the_conductance_percent": 1.3}}, "its_range_across_methods_as_percent_of_their_mean": 14.0, "resistivity_that_one_such_fault_across_a_line_every_10_nm_would_add_uOhm_cm": {"r²SCAN": 11.9, "PBEsol": 11.1, "LAK": 12.7}, "copper_by_the_same_methods": {"of": "the mean of six asymmetric high-angle grain boundaries", "specific_resistance_fOhm_m2": {"r²SCAN": 0.185, "PBEsol": 0.184, "LAK": 0.19}, "this_one's_over_that": {"r²SCAN": 6.4, "PBEsol": 6.0, "LAK": 6.7}}, "the_fault": {"about": "In r²SCAN, against the perfect crystal with as many atoms. An atom is disturbed if its dozen or so nearest neighbours lie, as a root mean square, over 0.26 Å from their places on either side, where one of the wrong element counts as missing.", "repeat's_area_A2": 21.8, "excess_volume_A3_per_A2": 0.1, "disturbed_atoms_per_nm2": 36.7, "thickness_of_their_layer_A": 3.9, "change_in_pairs_within_2.78_A_per_nm2": {"Al–Al": 9.2, "Al–Ru": -36.7, "Ru–Ru": 18.4}, "shortest_distances_A": {"Al–Al": {"here": 2.61, "in_the_bulk": 2.98}, "Al–Ru": {"here": 2.49, "in_the_bulk": 2.58}, "Ru–Ru": {"here": 2.5, "in_the_bulk": 2.98}}, "roomiest_hole's_distance_to_its_atoms_A": {"here": 1.77, "in_the_bulk": 1.67}}, "structure": {"repeat_in_the_plane_A": [[4.2186, 0.0, 0.0], [0.0, 5.1668, 0.0]], "lower_crystal": {"fills_the_heights_below_A": -0.609, "vectors_A": [[-4.2186, 0.0, 0.0], [0.0, -5.1668, 0.0], [2.1093, 1.7223, 1.2178]], "atoms_A": [["Ru", 0.0, 1.722, -2.436], ["Al", 0.0, 2.583, 0.0]]}, "atoms_between_A": [["Al", 0.0, 2.583, 0.0], ["Ru", 0.0, 0.0, 0.0], ["Ru", 2.109, 1.723, 1.215], ["Al", 2.109, 4.305, 1.219], ["Ru", 0.0, 3.44, 2.434], ["Al", 0.0, 0.856, 2.437], ["Ru", 2.109, 5.158, 3.647], ["Al", 2.109, 2.581, 3.66], ["Ru", 0.0, 1.721, 4.865], ["Al", 0.0, 4.316, 4.885], ["Al", 2.109, 0.857, 6.047], ["Ru", 2.109, 3.446, 6.114], ["Al", -0.001, 2.665, 7.241], ["Ru", 0.0, 0.079, 7.446], ["Al", 2.109, 4.318, 8.442], ["Ru", 2.109, 1.729, 8.544], ["Ru", -0.001, 1.342, 9.826], ["Al", -0.001, 3.92, 9.929], ["Ru", 2.108, 2.993, 10.925], ["Al", 2.109, 0.407, 11.129], ["Ru", -0.001, 4.793, 12.257], ["Al", -0.001, 2.214, 12.323], ["Al", 2.109, 3.923, 13.486], ["Ru", 2.108, 1.351, 13.506], ["Al", -0.001, 0.491, 14.71], ["Ru", -0.001, 3.08, 14.723], ["Al", 2.108, 2.216, 15.933], ["Ru", 2.108, 4.799, 15.936], ["Al", -0.001, 3.934, 17.152], ["Ru", -0.001, 1.349, 17.155], ["Al", 2.108, 0.488, 18.37], ["Ru", 2.108, 3.072, 18.37]], "upper_crystal": {"fills_the_heights_above_A": 18.979, "vectors_A": [[-4.2186, 0.0, 0.0], [0.0, -5.1668, 0.0], [2.1093, 1.7223, 1.2178]], "atoms_A": [["Ru", 2.108, -0.373, 15.935], ["Al", 2.108, 0.488, 18.37]]}}, "notes_on_the_results": {"doubts": ["Its two sides slid by a further 0.5 Å, so its vector is now about [0.59 -0.59 0.59] in the conventional cell's three vectors, and its values aren't those of the ideal antiphase boundary."]}, "run_times": ["r²SCAN relaxation of the bulk, in our DFT code (2 atoms): 8 s on 16 vCPUs (AMD EPYC).", "r²SCAN relaxation of the faulted cell, in our DFT code (60 atoms): 14 s on one H200.", "r²SCAN single points of the grains' perfect crystals, in our DFT code, 2 runs (2 atoms): 6 to 15 s each on one H200.", "r²SCAN single point of the bicrystal, in our DFT code (60 atoms): 37 s on one H200.", "PBEsol relaxation of the bulk, in our DFT code (2 atoms): 6 s on 16 vCPUs (AMD EPYC).", "PBEsol single point of the bicrystal, in our DFT code (60 atoms): 27 s on one H100.", "PBEsol single points of the grains' perfect crystals, in our DFT code (2 atoms): 20 s on one H200.", "RPBE relaxation of the bulk, in our DFT code (2 atoms): 6 s on 16 vCPUs (AMD EPYC).", "RPBE single point of the bicrystal, in our DFT code (60 atoms): 27 s on one H200.", "RPBE single points of the grains' perfect crystals, in our DFT code (2 atoms): 19 s on one H200.", "r²SCAN transmission in our DFT code (80 atoms): 115 s on one H200.", "PBEsol transmission in our DFT code (80 atoms): 88 s on one H200.", "LAK transmission in our DFT code (80 atoms): 157 s on one H200."]}